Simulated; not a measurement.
{"material": "an amorphous solid of 49.0% Na₂O, 1.0% La₂O₃, 50.0% B₂O₃ by moles", "nominal_atomic_percent": {"B": 24.88, "La": 0.5, "Na": 24.38, "O": 50.25}, "how_its_cells_were_made": "The learned potential PET-MAD-S 1.6 cooled 6 melts of about 100 atoms (starting temperature 1600 to 2500 K) at 44 to 70 K/ps, with its pressure corrected to DFT's, to 45% of their starting temperature, and then to 300 K in a few ps. VASP, in r²SCAN+rVV10 without spin, then relaxed each glass's atoms and volume at 0 K. Springs kept the hot anions from pairing. So fast a quench leaves more disorder than a real glass has, and the composition may really crystallise or unmix.", "caution": "Some of these results are doubtful; see the notes after them.", "cell": "Number 4 of 6. One cell's values scatter about the glass's.", "atoms_in_the_cell": {"B": 25, "La": 1, "Na": 24, "O": 51}, "structure": {"method": "A learned potential's quench, last relaxed in r²SCAN+rVV10 by our DFT code.", "cubic_cell_side_angstrom": 10.715, "positions_angstrom": {"B": [[8.49, 6.29, 9.08], [5.99, 10.63, 5.51], [6.82, 5.98, 5.78], [9.99, 2.39, 10.41], [1.49, 5.01, 1.19], [6.49, 8.09, 1.8], [1.99, 7.8, 8.83], [10.36, 9.6, 6.05], [7.63, 4.27, 8.14], [7.34, 1.73, 3.04], [4.12, 9.69, 7.74], [10.22, 4.83, 10.19], [2.39, 10.22, 9.25], [3.43, 0.5, 5.73], [5.31, 1.46, 1.42], [2.79, 8.35, 3.13], [8.52, 8.75, 9.63], [5.31, 4.07, 9.03], [9.67, 1.45, 1.93], [8.11, 4.8, 3.97], [8.95, 8.4, 1.29], [10.6, 3.25, 8.22], [2.06, 6.3, 6.75], [4.35, 5.27, 6.32], [6.4, 5.64, 2.49]], "La": [[5.97, 2.76, 5.93]], "Na": [[7.36, 0.22, 0.29], [7.35, 3.66, 0.58], [3.98, 6.49, 0.8], [3.37, 5.47, 3.64], [3.71, 9.61, 0.6], [0.41, 6.82, 3.95], [4.23, 1.53, 9.5], [2.01, 3.48, 5.6], [9.99, 5.27, 6.4], [8.41, 1.05, 7.73], [10.47, 10.48, 9.51], [9.5, 5.61, 1.9], [4.91, 10.23, 3.11], [0.88, 7.68, 0.8], [1.82, 1.64, 1.17], [9.79, 2.59, 4.8], [1.08, 10.58, 3.8], [4.23, 3.65, 1.05], [5.19, 7.94, 5.35], [2.34, 4.93, 9.36], [8.25, 8.42, 4.07], [4.87, 6.89, 8.64], [1.28, 1.03, 7.31], [7.23, 8.95, 7.19]], "O": [[0.21, 3.03, 6.96], [1.82, 5.94, 2.15], [7.66, 2.15, 4.25], [9.69, 3.61, 0.18], [9.69, 7.88, 2.25], [4.98, 8.78, 7.38], [8.33, 5.49, 7.96], [0.47, 5.49, 0.3], [8.28, 1.53, 2.0], [5.89, 1.99, 0.32], [10.18, 10.38, 7.02], [6.88, 6.95, 2.52], [7.5, 4.73, 2.69], [8.19, 9.94, 9.17], [7.84, 3.24, 7.33], [4.69, 0.55, 5.14], [5.65, 5.77, 6.59], [1.53, 9.15, 9.0], [6.73, 4.34, 9.19], [7.42, 7.14, 5.73], [3.78, 9.95, 9.1], [3.4, 5.95, 7.08], [8.04, 7.59, 9.0], [2.2, 9.09, 2.29], [3.3, 10.5, 6.93], [4.53, 4.8, 9.84], [2.37, 1.14, 5.25], [10.05, 1.3, 0.53], [9.44, 8.6, 10.7], [10.57, 1.43, 2.88], [1.51, 7.22, 7.65], [4.05, 0.96, 1.46], [5.18, 5.24, 2.25], [1.95, 0.68, 9.65], [6.59, 0.51, 6.56], [2.71, 7.23, 9.78], [6.03, 1.47, 2.67], [10.52, 8.92, 5.0], [4.11, 4.32, 5.42], [10.18, 2.16, 9.06], [3.38, 7.76, 4.07], [9.41, 4.85, 4.15], [7.13, 4.86, 5.0], [0.02, 4.47, 8.86], [9.09, 5.79, 10.18], [4.92, 3.19, 8.07], [2.07, 3.83, 0.93], [6.43, 9.68, 4.7], [5.26, 8.44, 1.51], [7.61, 8.87, 1.42], [1.41, 5.79, 5.72]]}}, "density": {"method": "The volume that VASP's r²SCAN+rVV10 gave after the learned potential's quench.", "known_error": "It was 4% from the measured density (root mean square) in 45 oxide glasses and dense films.", "g_per_cm3": 2.4}, "thermal_conductivity": {"method": "Calculated by the harmonic theory of Allen and Feldman, in r²SCAN+rVV10 without spin, by our plane-wave PAW DFT code. That relaxed the cell's atoms again at its volume, to 0.003 eV/Å, and found its force constants by perturbation theory, at 500 eV and Γ. They were interpolated to 4×4×4 wavevectors, with the long-ranged forces of the Born charges. A mode's diffusivity sums its couplings to the others by the heat flux, and we gave that sum's delta function a Gaussian's standard deviation of 1.1 meV, which is four spacings of the lower half of the modes. The modes have Bose–Einstein statistics, and the structure is frozen at every temperature. Anharmonicity, the long free paths of sound waves, any electrons' heat and a film's interfaces are left out.", "known_error": "It usually reads low, and it failed its check on films. For about 55 bulk oxide glasses at room temperature, it gave a median 0.8 of the measured value, and 0.65 to 1.1 for eight in ten. About a quarter of those were measured as diffusivities, which we multiplied by our own heat capacities. For 19 oxide and nitride films the median was 0.8 too, but that range was 0.5 to 1.6, and it predicted the changes between one laboratory's films no better than assuming none. In–Zn and In–Ga–Zn oxides read 0.45 to 0.75, and no oxide of Hf or Zr could be checked. Other temperatures are nearly unchecked, and the cold values can be much lower still, as Si₃N₄'s was at 100 K.", "at_300_k_w_per_m_k": 0.614, "along_x_y_and_z_at_300_k_w_per_m_k": [0.628, 0.601, 0.614], "by_temperature_w_per_m_k": {"100 K": 0.419, "150 K": 0.513, "200 K": 0.562, "250 K": 0.592, "300 K": 0.614, "400 K": 0.646, "500 K": 0.668, "600 K": 0.685}}, "dielectric_response": {"method": "Perturbation theory in r²SCAN+rVV10 by our DFT code, on a shifted 2×2×2 mesh, with the ions' part from the harmonic modes at Γ. One soft mode can dominate that part in a cell.", "known_error": "These weren't themselves checked against measurements. In 356 oxide cells both constants were a median 2% above those of a method in VASP, whose static constant erred by about 25% against measured oxides. That one was 1.6 to 1.8 times too high for five of nine films with much La or Zr, and only 0.4 to 0.6 of the four highest measured constants, those of Nb₂O₅, SrTa₂O₆, LaLuO₃ and a bismuth borate.", "electronic_dielectric_constant": 2.3, "static_dielectric_constant": 5.88, "mean_born_charges_e": {"B": 1.93, "La": 3.66, "Na": 1.06, "O": -1.52}}, "notes_on_the_results": {"caution": ["In this cell, as last relaxed in r²SCAN+rVV10 by our DFT code, boron has only two neighbours within 2 Å at 2 of 25 sites. The learned potential's fast quench often leaves such atoms, which a real glass needn't have. In r²SCAN+rVV10, cells with them typically have a harmonic mode at 1,800 to 2,100 cm⁻¹, which cells without them lack."]}, "run_times": ["r²SCAN+rVV10 relaxation, perturbation theory with a field and Allen–Feldman sums in our DFT code (101 atoms): 436 s on 16 vCPUs (AMD EPYC)."]}